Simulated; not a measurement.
{"formula": "GeAs4Se8", "space_group": "F-43m", "property": "Seebeck coefficient against doping and temperature", "of": {"carriers": "electrons"}, "method": {"name": "Boltzmann equation at a constant relaxation time, on HSE06's bands with spin–orbit coupling, as our own script fitted them to its levels and r²SCAN's", "program": "The DFT code and BoltzTraP2 26.3.1", "known_error": "In our tests on 16 doped crystals with gaps under 1 eV in r²SCAN, it missed 66 measured coefficients by 20 μV/K in the median, and nine in ten by under 70."}, "notes": ["BoltzTraP2 interpolated the bands from 112 k-points that symmetry leaves distinct, and misses further points near the edges by about 1 meV.", "Each mass is that of one parabolic band with as many electrons and the same conductivity or Seebeck coefficient. Those are of the electrons alone, and count the undoped crystal's own among them.", "While one sign of carrier conducts, the coefficient depends on how the relaxation time changes with energy, and not on its length. The second set of values has scattering in proportion to the density of states, which in doped crystals missed measurements by more, nearly always falling short, and sometimes had the wrong sign.", "The highest power factor is sought among the dopings of 10¹⁷ to 10²¹ per cm³ that give the coefficient the carriers' own sign, and leave the Fermi level within 0.5 eV of the gap.", "Doping only moves the Fermi level in the static crystal's bands, which is crude at 10²¹ per cm³. Phonon drag and polarons are left out, and whether the crystal can be so doped or so heated isn't calculated."], "caution": "Some of these results are doubtful; see the notes after them.", "structure": {"cell": {"a": 10.975}, "sites": [["Ge", "4a", 0, 0, 0], ["As", "16e", 0.3858, 0.3858, 0.3858], ["Se", "16e", 0.1243, 0.1243, 0.1243], ["Se", "16e", 0.6191, 0.6191, 0.6191]], "relaxed_in": "r²SCAN+rVV10", "starting_structure": "a calculated one from the Open Quantum Materials Database"}, "values": {"net_doping_per_cm3": [1e+18, 1e+19, 1e+20, 1e+21], "seebeck_coefficient_microvolt_per_K": {"300 K": [-409, -218, -78, -19], "600 K": [-509, -314, -143, -37], "900 K": [-440, -372, -191, -54]}, "seebeck_coefficient_with_scattering_by_density_of_states_microvolt_per_K": {"300 K": [-353, -167, -34, 16], "600 K": [-442, -247, -79, 12], "900 K": [-457, -300, -118, 0]}, "conductivity_over_relaxation_time_1e18_per_ohm_m_s": {"300 K": [0.14, 1.4, 12, 67], "600 K": [0.12, 1.2, 11, 63], "900 K": [0.16, 1.1, 9.9, 58]}, "undoped_seebeck_coefficient_microvolt_per_K": {"600 K": -356, "900 K": -251}, "undoped_seebeck_coefficient_with_scattering_by_density_of_states_microvolt_per_K": {"600 K": -690, "900 K": -470}, "undoped_conductivity_over_relaxation_time_1e18_per_ohm_m_s": {"600 K": 0.0033, "900 K": 0.095}, "undoped_carriers_of_each_sign_per_cm3": {"600 K": 2e+16, "900 K": 6.5e+17}, "fermi_level_above_the_conduction_band_bottom_eV": {"300 K": [-0.06, 0.01, 0.13, 0.43], "600 K": [-0.18, -0.05, 0.11, 0.42], "900 K": [-0.3, -0.14, 0.07, 0.4]}, "conductivity_mass_in_electron_masses": {"300 K": [0.2, 0.21, 0.23, 0.42], "600 K": [0.23, 0.23, 0.25, 0.45], "900 K": [0.26, 0.26, 0.28, 0.48]}, "seebeck_mass_in_electron_masses": {"300 K": [0.52, 0.52, 0.59, 0.62], "600 K": [0.56, 0.57, 0.61, 0.61], "900 K": [0.61, 0.61, 0.64, 0.61]}, "highest_power_factor_over_relaxation_time_1e10_W_per_m_K2_s": {"300 K": 7.8, "600 K": 23, "900 K": 38}, "doping_at_that_power_factor_per_cm3": {"300 K": 4e+19, "600 K": 1e+20, "900 K": 2e+20}, "seebeck_coefficient_at_that_power_factor_microvolt_per_K": {"300 K": -127, "600 K": -127, "900 K": -151}, "gap_of_these_bands_eV": 0.85}, "ground_state": {"method": "r²SCAN+rVV10", "program": "dft", "energy_above_hull_meV_per_atom": 47, "magnetic_order": "none"}, "notes_on_the_results": {"notes": ["The bands are r²SCAN's, corrected by a fit to HSE06's own levels at 33 k-points. Near the edges the fit misses a point that is left out of it by about 2 meV, on average.", "The bands have a gap of 0.85 eV, against a gap of 0.54 eV in r²SCAN with spin–orbit coupling.", "Within 0.3 eV of their bottom, the conduction bands have minima at L (4 valleys) and at Γ (one valley, 0.13 eV higher). Valleys with a barrier of under 15 meV between them count as one.", "The undoped crystal's own electrons and holes change the coefficient by 10 μV/K or more up to 10¹⁸ per cm³ at 900 K, and the second set's often at heavier doping and lower temperature too. Those values hang on the gap, and on giving electrons and holes the same relaxation time.", "The undoped values hang on the gap, and the coefficient above all on the assumption that electrons and holes have the same relaxation time. At 600 K they hold only for a perfect crystal, since a real one's defects can outnumber so few carriers. At 300 K the gap is too wide for the sums to give them.", "The remaining notes are on the crystal's structure and ground state.", "At its size, the gap in r²SCAN+rVV10 is typically 20 to 40% too narrow, by our tests, and can be under half the real one."]}, "run_times": {"this_property": ["r²SCAN single point, 2 runs (13 atoms): 10 s (3×3×3 k-mesh) and 18 s (5×5×5 k-mesh) on 4 vCPUs (Intel Xeon).", "r²SCAN single point with band energies, 2 runs (13 atoms, 4×4×4 k-mesh): 14 s (bands at 34 k-points) and 15 s (bands at 21 k-points) on 4 vCPUs.", "r²SCAN+SOC single point with band energies, 5 runs (13 atoms, 4×4×4 k-mesh): from 14 s (bands at 8 k-points) to 98 s (bands at 71 k-points) on 16 vCPUs (AMD EPYC), summing to 3.7 min.", "Gaussian-process model of a hybrid's correction to the bands, 3 runs: 1 to 2 s each on 4 vCPUs (AMD EPYC), summing to 4 s.", "HSE06+SOC single point with band energies, 5 runs (13 atoms, 16 k-points, bands at 6 k-points, light settings): 2.8 to 5.0 min each on 32 vCPUs, summing to 19 min.", "BoltzTraP2, band interpolation and Boltzmann transport (13 atoms, 14 bands, 112 irreducible k-points): 5 s on 4 vCPUs (AMD EPYC).", "BoltzTraP2, band interpolation and search for valleys (13 atoms, 14 bands, 112 irreducible k-points): 5 s on 4 vCPUs (AMD EPYC).", "Together these used 11 vCPU-hours."]}}